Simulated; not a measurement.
{"material": "amorphous SiO₂/largely crystalline HfO₂ with an oxide layer of 75% Nd and 25% Sr", "family": "dipole layers between amorphous silica and largely crystalline hafnia", "design": {"dopant": "Nd", "codopant": "Sr", "share": 25}, "added_cations_1e14_per_cm2": {"Nd": 5.44, "Sr": 1.81}, "method": "Learned potentials made this structure. NEP89 quenched the two films, and PET-MAD relaxed them, and then, with every mass set to 25 u, melted the middle of the stack at 5000 K, held it at 3200 K for 4.5 ps, cooled it to 1400 K in 9 ps and then to 100 K, and relaxed it. r²SCAN in our DFT code at 500 eV (PAW, Γ point, dipole correction) then relaxed it for up to 12 steps, towards 0.12 eV/Å. Atoms tagged 0 stayed where the potentials put them, and those tagged 2 moved as one body. The undoped stacks' and crystalline oxides' values were calculated beforehand in our DFT code, with the same PAW files. A threshold shift is the vacuum step of a blank, which is the same stack with a layer of HfO₂, less this stack's. The learned potential is poor for open 4f shells, so it melted La in place of Nd, and only the DFT relaxation tells the two apart. There Nd is trivalent, with its 4f electrons held in the core, so their levels are left out of the gap.", "check_against_measurements": "This method missed its check: for six elements, differences between mean shifts were 0.32 V off, where 0.25 was allowed and predicting no change gives 0.44. That supports a large change's direction, and not its size. The other quantities are unchecked. No measured shift was compared for Nd. Measured with Sr alone, in other stacks: the most negative of five caps of unknown dose (Kirsch et al., Applied Physics Letters, 2008), whose shifts were 0.25 to 0.6 V in size (Sivasubramani et al., VLSI Symposium 2007).", "limits": "There is no silicon channel, gate metal or fixed charge, and the layer was put at the interface by hand. The potentials have no explicit long-range electrostatics. PET-MAD's energies favour large dipoles more than r²SCAN's do, so it probably exaggerates differences between layers. The slab's free faces can set its gap. The melt's height is fixed by an assumed volume for each oxide, which the added thickness mostly repeats.", "note": "This is one small glass. Its step scatters from glass to glass by 0.6 to 1.2 V, depending on the layer, so only the mean of many is a prediction. A state's shares are as our DFT code divides it among the atoms, and another division would give other shares.", "caution": "Some of these results are doubtful; see the notes after them.", "zero_of_the_shifts": "The blank only adds HfO₂ to HfO₂, which should shift nothing, yet its vacuum step lies 0.26 ± 0.05 V from that of the stack with no layer, for an unknown cause. So the zero of these shifts is unsure by about that much, and those from the blank were mostly more negative than the measured ones.", "threshold_shift_of_all_cells_V": {"mean": -0.916, "standard_error": 0.079, "cells": 127, "mean_from_the_stack_with_no_layer": -0.652}, "r2SCAN": {"vacuum_step_hafnia_less_silica_eV": 0.329, "slab_gap_eV": 3.944, "highest_filled_state_shares": {"Si": 0.0, "O": 0.96, "Hf": 0.04, "Nd": 0.0, "Sr": 0.0}, "lowest_empty_state_shares": {"Si": 0.25, "O": 0.7, "Hf": 0.02, "Nd": 0.02, "Sr": 0.02}, "threshold_shift_V": -1.725, "largest_force_left_eV_per_angstrom": 0.608, "dopants": {"Nd": {"effective_coordination_number": 5.61, "oxygen_bond_angstrom": 2.397, "share_of_its_oxygens_on_Si": 0.38, "share_of_its_oxygens_on_Hf": 0.65}, "Sr": {"effective_coordination_number": 4.61, "oxygen_bond_angstrom": 2.443, "share_of_its_oxygens_on_Si": 0.4, "share_of_its_oxygens_on_Hf": 0.5}}, "Si_O_Si_bridges": 44, "oxygens_on_one_Si": 8, "O_O_bonds": 0}, "structure_from_the_learned_potentials": {"cell_angstrom": [10.5, 10.5, 29.0], "elements": "Si O O Si O O O O O O O O O O Si O O O O Si O Si O Si O O O Si O O Si O Si Si O O O O O Si O O Si Si Si Si Si O O O O O O Si Si O O O Si Si Si Si O O O O O O Si Si O O O O Hf O O Hf Hf O O Hf O O O O O Hf Hf O O Hf Hf O O Hf O O O O O Hf O O O Hf Hf Hf O O Hf O O O Hf O O O O O O O O Hf O Hf Hf Hf Hf O O O O O O O O Hf Hf Hf Hf O O O Nd Nd Sr Nd Sr O O O Nd O O O O O O O O Nd Nd", "tags": "1001111100110100100000001010110110011001000101000001100100111100111110012212212222211111122211212111212122211212122211221122112121112212122211111111111111111111111", "positions_angstrom": [[4.569, 5.419, 9.591], [6.033, 1.217, 6.246], [3.886, 8.082, 8.562], [5.601, 3.986, 11.933], [2.659, 1.042, 12.49], [0.016, 7.837, 12.041], [10.258, 0.663, 9.656], [5.346, 4.275, 10.387], [4.447, 2.524, 7.972], [1.002, 2.716, 5.209], [4.404, 2.936, 12.303], [8.455, 1.709, 11.203], [8.086, 0.843, 7.932], [1.486, 7.976, 9.746], [3.244, 1.565, 8.502], [6.092, 9.52, 7.778], [1.948, 3.6, 11.465], [9.304, 9.105, 7.98], [6.905, 5.936, 5.974], [1.547, 9.244, 5.813], [5.449, 5.414, 8.225], [9.769, 4.477, 8.442], [0.288, 3.91, 7.341], [2.596, 6.413, 5.936], [5.928, 7.751, 12.474], [10.462, 9.365, 5.534], [8.453, 9.79, 10.308], [6.982, 0.121, 6.948], [5.641, 5.256, 12.955], [3.006, 4.94, 9.424], [2.14, 1.703, 5.824], [9.653, 3.921, 12.005], [6.775, 6.501, 13.222], [4.805, 9.402, 8.749], [7.857, 9.764, 5.88], [8.754, 3.66, 9.446], [1.832, 6.155, 11.518], [8.753, 5.523, 7.751], [1.642, 5.239, 5.338], [3.022, 2.341, 11.61], [5.622, 3.816, 6.073], [9.032, 7.354, 5.917], [8.516, 5.862, 6.187], [9.413, 0.423, 11.116], [4.952, 2.414, 6.422], [2.641, 10.119, 13.336], [9.152, 8.893, 6.345], [4.192, 6.049, 5.916], [2.104, 0.169, 5.272], [2.278, 7.878, 5.231], [9.487, 4.816, 5.326], [3.064, 1.859, 10.059], [2.442, 8.838, 12.197], [5.515, 5.344, 6.589], [2.284, 7.912, 8.313], [5.22, 9.28, 10.32], [2.138, 6.531, 7.491], [2.01, 1.713, 7.46], [9.027, 10.416, 8.879], [1.483, 7.791, 11.409], [1.76, 4.893, 10.466], [8.546, 3.31, 11.042], [3.814, 0.082, 8.34], [1.738, 9.137, 7.416], [0.344, 5.096, 9.59], [9.987, 0.122, 12.522], [6.85, 7.224, 9.956], [3.913, 9.61, 14.148], [5.681, 7.775, 10.837], [0.465, 4.179, 5.751], [3.65, 2.209, 5.474], [8.238, 6.458, 12.605], [7.316, 10.081, 23.725], [2.068, 3.07, 23.742], [10.203, 9.736, 18.503], [2.069, 10.075, 23.73], [4.512, 6.567, 23.791], [6.933, 8.243, 19.438], [5.941, 3.07, 22.25], [9.756, 3.074, 23.788], [7.316, 3.078, 23.718], [0.696, 10.076, 22.258], [9.758, 6.578, 23.782], [6.665, 6.721, 14.819], [5.938, 4.792, 17.948], [8.859, 8.404, 19.041], [8.455, 2.973, 19.594], [7.704, 1.173, 16.605], [9.989, 3.259, 18.324], [2.068, 6.578, 23.741], [4.512, 3.065, 23.786], [0.698, 3.077, 22.267], [7.182, 4.64, 19.513], [0.789, 1.523, 18.075], [10.081, 4.825, 21.973], [8.081, 6.078, 16.311], [2.104, 8.323, 21.778], [0.711, 10.263, 20.162], [8.645, 5.02, 18.044], [2.995, 1.381, 16.38], [7.353, 8.325, 21.773], [4.849, 6.558, 17.569], [10.079, 8.326, 21.967], [1.225, 6.606, 20.206], [2.108, 4.828, 21.785], [8.611, 8.326, 23.355], [3.36, 1.318, 23.363], [7.067, 1.354, 19.663], [4.682, 8.25, 18.881], [7.354, 4.833, 21.769], [2.135, 1.431, 19.626], [4.511, 10.068, 23.789], [1.442, 8.56, 18.175], [9.757, 10.076, 23.781], [8.607, 1.325, 23.352], [7.351, 1.326, 21.767], [3.21, 10.319, 19.253], [6.384, 6.459, 20.139], [10.08, 1.329, 21.968], [4.825, 1.319, 21.967], [6.301, 10.05, 20.153], [3.213, 3.078, 19.119], [4.83, 4.822, 21.976], [3.36, 8.317, 23.364], [0.753, 3.124, 20.154], [1.048, 1.216, 15.935], [8.608, 4.825, 23.355], [2.654, 8.16, 19.657], [5.942, 10.071, 22.256], [3.253, 6.224, 18.813], [9.273, 2.411, 16.642], [8.508, 0.536, 18.494], [2.104, 1.33, 21.779], [4.828, 8.319, 21.973], [6.013, 1.136, 17.849], [7.318, 6.577, 23.734], [6.01, 3.061, 20.127], [0.699, 6.576, 22.264], [5.947, 6.572, 22.261], [3.363, 4.819, 23.369], [2.077, 4.753, 19.629], [10.31, 10.132, 16.486], [8.096, 0.247, 14.925], [6.783, 7.396, 17.512], [4.211, 10.015, 17.129], [9.711, 9.184, 14.37], [1.416, 6.621, 16.758], [8.761, 2.603, 14.074], [9.035, 7.255, 10.22], [6.666, 2.567, 15.657], [3.895, 7.898, 16.36], [7.153, 3.538, 11.913], [3.86, 7.159, 14.207], [0.936, 4.6, 17.987], [4.444, 6.696, 10.6], [9.577, 7.172, 15.751], [4.016, 5.325, 16.134], [1.414, 10.243, 14.419], [8.714, 4.736, 14.964], [1.68, 6.701, 14.385], [0.471, 2.535, 14.637], [10.365, 5.671, 13.52], [4.661, 3.201, 16.753]]}, "structure_after_r2SCAN": {"cell_angstrom": [10.5, 10.5, 29.0], "elements": "Si O O Si O O O O O O O O O O Si O O O O Si O Si O Si O O O Si O O Si O Si Si O O O O O Si O O Si Si Si Si Si O O O O O O Si Si O O O Si Si Si Si O O O O O O Si Si O O O O Hf O O Hf Hf O O Hf O O O O O Hf Hf O O Hf Hf O O Hf O O O O O Hf O O O Hf Hf Hf O O Hf O O O Hf O O O O O O O O Hf O Hf Hf Hf Hf O O O O O O O O Hf Hf Hf Hf O O O Nd Nd Sr Nd Sr O O O Nd O O O O O O O O Nd Nd", "tags": "1001111100110100100000001010110110011001000101000001100100111100111110012212212222211111122211212111212122211212122211221122112121112212122211111111111111111111111", "positions_angstrom": [[4.577, 5.337, 9.58], [6.033, 1.217, 6.246], [3.886, 8.082, 8.562], [5.725, 3.834, 11.82], [2.758, 1.004, 12.467], [0.116, 7.696, 12.064], [10.413, 0.726, 9.399], [5.457, 4.224, 10.304], [4.447, 2.524, 7.972], [1.002, 2.716, 5.209], [4.391, 2.988, 12.237], [9.257, 1.896, 11.425], [8.086, 0.843, 7.932], [1.49, 7.953, 9.744], [3.244, 1.565, 8.502], [6.092, 9.52, 7.778], [1.864, 3.517, 11.434], [9.304, 9.105, 7.98], [6.905, 5.936, 5.974], [1.547, 9.244, 5.813], [5.449, 5.414, 8.225], [9.769, 4.477, 8.442], [0.288, 3.91, 7.341], [2.596, 6.413, 5.936], [5.825, 7.665, 12.426], [10.462, 9.365, 5.534], [8.591, 10.022, 10.337], [6.982, 0.121, 6.948], [6.04, 5.112, 12.782], [3.031, 4.807, 9.416], [2.14, 1.703, 5.824], [9.336, 4.382, 11.852], [6.827, 6.556, 13.181], [4.805, 9.402, 8.749], [7.857, 9.764, 5.88], [8.791, 3.527, 9.349], [1.932, 6.087, 11.456], [8.753, 5.523, 7.751], [1.642, 5.239, 5.338], [3.014, 2.325, 11.598], [5.622, 3.816, 6.073], [9.032, 7.354, 5.917], [8.516, 5.862, 6.187], [9.847, 0.486, 10.974], [4.952, 2.414, 6.422], [2.729, 10.052, 13.261], [9.152, 8.893, 6.345], [4.192, 6.049, 5.916], [2.104, 0.169, 5.272], [2.278, 7.878, 5.231], [9.487, 4.816, 5.326], [3.062, 1.841, 10.05], [2.578, 8.746, 12.151], [5.515, 5.344, 6.589], [2.284, 7.912, 8.313], [5.228, 9.246, 10.309], [2.138, 6.531, 7.491], [2.01, 1.713, 7.46], [9.089, 10.464, 8.836], [1.568, 7.713, 11.409], [1.766, 4.828, 10.445], [8.616, 3.304, 10.967], [3.814, 0.082, 8.34], [1.738, 9.137, 7.416], [0.355, 5.071, 9.573], [10.607, -0.198, 12.105], [6.869, 7.21, 9.937], [4.007, 9.604, 14.093], [5.663, 7.722, 10.795], [0.465, 4.179, 5.751], [3.65, 2.209, 5.474], [8.299, 6.871, 12.694], [7.278, 10.116, 23.352], [2.03, 3.105, 23.369], [10.17, 9.75, 18.169], [2.031, 10.109, 23.357], [4.474, 6.602, 23.418], [6.901, 8.303, 19.143], [5.903, 3.105, 21.878], [9.718, 3.108, 23.415], [7.278, 3.112, 23.345], [0.658, 10.11, 21.885], [9.72, 6.612, 23.409], [6.532, 6.717, 14.752], [6.076, 4.839, 17.526], [8.833, 8.432, 18.714], [8.43, 2.991, 19.253], [7.741, 1.037, 16.23], [9.964, 3.29, 17.996], [2.03, 6.612, 23.368], [4.474, 3.1, 23.413], [0.66, 3.111, 21.894], [7.195, 4.675, 19.195], [0.747, 1.563, 17.721], [10.043, 4.859, 21.6], [8.079, 6.194, 16.162], [2.066, 8.357, 21.406], [0.676, 10.314, 19.801], [8.712, 5.126, 17.825], [3.014, 1.459, 16.087], [7.315, 8.359, 21.4], [4.871, 6.563, 17.293], [10.041, 8.361, 21.594], [1.188, 6.638, 19.812], [2.07, 4.862, 21.412], [8.573, 8.36, 22.982], [3.322, 1.352, 22.991], [7.018, 1.39, 19.285], [4.663, 8.305, 18.567], [7.316, 4.867, 21.396], [2.114, 1.472, 19.264], [4.473, 10.102, 23.416], [1.428, 8.643, 17.824], [9.719, 10.11, 23.408], [8.569, 1.36, 22.98], [7.313, 1.36, 21.394], [3.172, 10.359, 18.887], [6.31, 6.484, 19.753], [10.042, 1.363, 21.596], [4.787, 1.353, 21.594], [6.253, 10.108, 19.807], [3.197, 3.109, 18.754], [4.792, 4.856, 21.603], [3.322, 8.352, 22.991], [0.725, 3.156, 19.787], [1.06, 1.255, 15.645], [8.57, 4.859, 22.983], [2.643, 8.208, 19.312], [5.904, 10.106, 21.883], [3.271, 6.24, 18.521], [9.137, 2.443, 16.336], [8.473, 0.545, 18.164], [2.066, 1.364, 21.406], [4.79, 8.353, 21.6], [5.988, 1.049, 17.441], [7.28, 6.611, 23.362], [5.976, 3.103, 19.723], [0.661, 6.61, 21.891], [5.909, 6.606, 21.888], [3.325, 4.853, 22.996], [2.055, 4.782, 19.27], [10.159, 10.23, 16.165], [8.21, 0.344, 14.417], [6.768, 7.526, 17.223], [4.165, 10.021, 16.794], [9.797, 9.221, 14.069], [1.431, 6.666, 16.508], [8.657, 2.744, 13.933], [9.052, 7.32, 10.316], [6.653, 2.452, 15.298], [3.836, 7.861, 16.148], [7.128, 2.995, 11.673], [3.902, 7.09, 14.087], [0.927, 4.603, 17.622], [4.441, 6.629, 10.553], [9.595, 7.246, 15.456], [4.065, 5.292, 15.839], [1.477, 10.161, 14.315], [8.604, 4.837, 14.808], [1.744, 6.668, 14.187], [0.431, 2.567, 14.382], [10.312, 5.768, 13.506], [4.723, 3.186, 16.465]]}, "notes_on_the_results": {"known_limit": "Where our DFT code holds a lanthanide's 4f shell in the core, it uses pslibrary's PAW files with an added f projector. That projector was set by agreement with VASP, so a repeat in VASP isn't wholly independent. "}, "run_times": ["melt and quench of 2 cells with the learned potential PET-MAD, 64 runs (163 atoms): 2,033 to 6,012 s each on 4 vCPUs (AMD EPYC, Intel Xeon).", "r²SCAN relaxation in our DFT code, 127 runs (163 atoms): 137 to 803 s each on 16 vCPUs (AMD EPYC, Intel Xeon).", "HSE06 single point in our DFT code, 4 runs (163 atoms): 498 to 912 s each on 16 vCPUs (AMD EPYC, Intel Xeon)."]}